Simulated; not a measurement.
{"formula": "NbAuBi", "space_group": "I4/mmm", "property": "optical response and colour of a metal", "method": {"name": "r²SCAN", "program": "dft", "known_error": "In our tests on 21 metals, its reflectance near 633 nm missed the measured one by 4 percentage points in the median, but by 19 to 28 in copper, TiN and AuAl₂, and in an earlier test by 38 in VN."}, "notes": ["The spectrum is that of independent particles, without local fields or spin–orbit coupling. The free electrons' damping isn't calculated, but taken as 0.1 eV. The transitions between bands are smeared by 0.1 eV, and their lifetimes, which would smooth peaks and dips, are left out.", "A reflectance is a flat surface's at normal incidence, and the colour is that of its mirror reflection in daylight. They and ε are means over polarisations. The film is free-standing and has that mean ε, and the sunlight is AM1.5G. The sphere is far smaller than the wavelength, and a value for a range is a mean over photon energy. The dip is the lowest clear local minimum from 390 to 750 nm, and its place is only rough.", "r²SCAN puts the filled d bands of Au too high, so any transitions from them begin too low, in a true metal by some tenths of an eV.", "The lowest plasmon is taken as the first energy at which ε₁ rises through zero with an ε₂ under 2, or under 5 if that zero is sharp. The strongest peak of energy loss can lie far higher. Over 8 eV ε₁ often grazes zero, so the plasmon can be many eV wide, and another zero could have counted. Its energy hasn't been tested against measurement."], "values": {"unscreened_plasma_energy_of_free_electrons_eV": 4.74, "least_unscreened_plasma_energy_over_polarisations_eV": 2.42, "polarisation_of_plasmon_and_onset": "across c", "lowest_plasmon_eV": 13.15, "interband_onset_eV": null, "reflectance_percent": {"450 nm": 52, "550 nm": 49, "633 nm": 48, "650 nm": 48}, "permittivity_at_633_nm": {"ε1": 5.8, "ε2": 17}, "dip_in_reflectance": {"wavelength_nm": 620, "reflectance_percent": 48}, "interband_ε2": {"0.5 eV": 43, "0.75 eV": 30, "1 eV": 27, "1.25 eV": 21, "1.5 eV": 19, "2 eV": 17, "3 eV": 21, "5 eV": 9.5}, "colour_CIELAB": {"L*": 76, "a*": 0, "b*": -3, "C*": 3}, "sunlight_absorbed_by_an_opaque_piece_percent": 44, "daylight_through_a_10_nm_film_percent": 24, "width_of_hyperbolic_range_eV": 0.0, "absorption_of_a_small_sphere_in_water_um2_per_um3": {"400 to 700 nm": 10, "700 to 1350 nm": 5.6}, "mean_interband_ε2_from_800_to_2500_nm": 27}, "structure": {"cell": {"a": 4.231, "c": 14.711}, "sites": [["Nb", "4c", 0, 0.5, 0], ["Au", "4e", 0, 0, 0.1321], ["Bi", "4e", 0, 0, 0.3426]], "relaxed_in": "r²SCAN", "starting_structure": "a calculated one from the Alexandria database"}, "ground_state": {"method": "r²SCAN", "program": "dft", "energy_above_hull_meV_per_atom": 42, "magnetic_order": "none"}, "notes_on_the_results": {"notes": ["The free electrons' plasma energy is 4.74 eV (5.5 across c and 2.4 along c). The plasmon is given for light polarised across c, where the crystal conducts best. That polarisation's ε₁ first rises through zero at 1.58 eV, but with an ε₂ of 21 that is too damped to count as a plasmon. The lowest zero that is sharp, or has little loss, is the plasmon at 13.15 eV.", "Up to 8 eV, the mean ε₂ of the transitions between bands has a local peak of 21 at 3.2 eV. For light polarised across c, the ε₂ of the transitions between bands is already over 1 at 0.3 eV, the lowest energy that is looked at, so no onset is given. A clear window, in which it stays under 1 just above the plasmon, is looked for only where the plasmon lies under 5 eV.", "At 633 nm, by axis, ε is 2.5 + 19i across c and 12 + 12i along c. Depending on the polarisation, it reflects 51% across c and 41% along c, a contrast of 10 points.", "The absorption of a small sphere of it in water has no strong, clear peak between 0.5 and 5 eV, but rises to 52 μm² per μm³ by 5 eV. The sphere's plasmon needs ε₁ near −3.5 and a small ε₂.", "From 0.46 eV to 1.58 eV, ε₁ is negative for one polarisation and positive for another, and that is the widest of several such stretches. But to count as hyperbolic it has to be larger in size than ε₂ in both, and no such range is 0.05 eV wide. Within that stretch it comes nearest at 0.76 eV, where ε is −44 + 38i across c and 17 + 25i along c."]}, "run_times": {"this_property": ["r²SCAN single point with independent-particle optics (6 atoms, 512 k-points, 96 bands, k·p interpolation between the k-points): 48 s on 4 vCPUs (AMD EPYC)."]}}